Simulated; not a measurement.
{"formula": "BaAg2GeTe3S", "space_group": "P1", "property": "Bader charges", "method": {"name": "r²SCAN+rVV10, with Bader's analysis of the density", "program": "our DFT code", "known_error": "In our tests on over 100 crystals, our DFT code's and VASP's mean charges of an element differed by 0.01 e in the median, and by about 0.3 e at most, in perchlorates, where our DFT code's match a calculation with all the electrons."}, "notes": ["A Bader charge is not an oxidation state: in a salt it's usually smaller, and in an alloy it also counts how the atoms share the space.", "Our own script averages the atoms' charges, and gives any maximum of the density on a bond between two like atoms of a non-metal or metalloid to those atoms.", "The values leave out spin–orbit coupling.", "The remaining notes are on the crystal's structure and ground state.", "r²SCAN+rVV10 puts Cu's and Ag's filled d levels too high, so such a compound's gap is typically 0.6 to 1.1 eV too narrow, and can close."], "caution": "The crystal's structure or ground state is in some doubt; see the notes after the results.", "values": {"mean_charges_e": {"Ag": 0.19, "Ba": 1.46, "Ge": 0.7, "Te": -0.54, "S": -0.91}, "mean_basin_volumes_Å3": {"Ag": 22.6, "Ba": 28.9, "Ge": 17.4, "Te": 39.5, "S": 28.3}}, "structure": {"cell": {"a": 6.524, "b": 7.013, "c": 6.829, "alpha": 114.2, "beta": 114.47, "gamma": 98.97}, "sites": [["Ag", "1a", 0, 0, 0], ["Ag", "1a", 0.2542, 0.241, 0.8432], ["Ba", "1a", 0.2477, 0.6668, 0.5414], ["Ge", "1a", 0.6744, 0.2162, 0.5119], ["Te", "1a", 0.6694, 0.2011, 0.1248], ["Te", "1a", 0.7518, 0.8579, 0.4951], ["Te", "1a", 1.0478, 0.5688, 0.9251], ["S", "1a", 0.3159, 0.2054, 0.4721]], "relaxed_in": "r²SCAN+rVV10", "starting_structure": "a calculated one from the Open Quantum Materials Database"}, "ground_state": {"method": "r²SCAN+rVV10", "program": "our DFT code", "energy_above_hull_meV_per_atom": 49, "magnetic_order": "none"}, "notes_on_the_results": {"notes": ["The remaining notes are on the crystal's structure and ground state.", "The crystal's relaxation moved far from the starting structure."]}, "run_times": {"this_property": ["Our DFT code, r²SCAN+rVV10 single point with Bader charges (8 atoms, 180 k-points): 25 s on 16 vCPUs (AMD EPYC)."]}}